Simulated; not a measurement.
{"formula": "SrRuO3", "space_group": "C2/m", "property": "surface energy and band edges", "of": {"face": "(3 1 -2)", "termination": "SrRuO3, with SrRuO3 at 0.44 Å beneath it as cut"}, "method": {"name": "r²SCAN on a slab, with HSE06 for the band edges that are marked so", "program": "dft", "known_error": "In our tests on ten faces, ionisation energies were on average 0.4 eV off in HSE06 and 0.8 in r²SCAN, and up to 1.1 and 1.7 too low (MgO), and seven faces' affinities 0.3 and 0.4 eV off on average, and up to 0.9 and 1.2; the surface energy is untested."}, "notes": ["The band edges given are the crystal's own.", "The surface stress is rough: in our test on one face of a metal, it went from 0.8 to 1.9 N/m with the mesh and the thickness.", "The cut breaks 13.2 Sr–O (2.55 to 2.63 Å), 6.6 Ru–O (2.06 to 2.07 Å) and 1.6 Ru–Ru (2.61 Å) bonds per nm², for the two new faces together.", "The slab is bare and stoichiometric. A learned potential (PET-OMat) chose its cut and starting positions, from which r²SCAN relaxed it, with its middle held. A reconstruction may have been missed."], "caution": "Some of these results are doubtful; see the notes after them.", "values": {"surface_energy_J_per_m2": 1.01, "ionisation_energy_eV": 3.74, "electron_affinity_eV": 2.93, "ionisation_energy_hse06_eV": 4.57, "electron_affinity_hse06_eV": 2.78, "work_function_eV": 3.17, "gap_at_face_eV": 0.0, "tensile_surface_stress_averaged_over_directions_N_per_m": 1.2, "outer_atoms_move_out_from_slab_middle_A": {"Sr": 0.1, "O": {"least": -0.08, "greatest": 0.14}, "Ru": -0.2}}, "measured": ["Measured on SrRuO3 (perovskite, Pnma): work function 5.2 eV."], "structure": {"cell": {"a": 12.265, "b": 3.174, "c": 6.7, "beta": 100.74}, "sites": [["Sr", "4i", 0.0993, 0, 0.3726], ["Ru", "4i", 0.2993, 0, 0.143], ["O", "4i", 0.1404, 0, 0.0014], ["O", "4i", 0.2496, 0, 0.6985], ["O", "4i", 0.433, 0, 0.334]], "relaxed_in": "r²SCAN", "starting_structure": "a calculated one from the Alexandria database", "slab": {"atoms": 80, "thickness_A": 16.9, "surface_cell": {"a": 7.76, "b": 8.35, "gamma": 69.8}}}, "ground_state": {"method": "r²SCAN", "program": "dft", "energy_above_hull_meV_per_atom": 131, "magnetic_order": "none"}, "notes_on_the_results": {"notes": ["The face has states of its own at the Fermi level. Moments or a larger reconstruction could open a gap and lower the energy.", "The band edges in HSE06 rest on its gap for the crystal, of 1.79 eV. In our tests on eight semiconductors of Ru or Ir, HSE06's gaps were 0.3 eV wider than measured on average, and r²SCAN's were the nearer in six.", "HSE06 was run on a mesh that is coarse for a slab with no gap, so its band edges are less sure.", "The remaining notes are on the crystal's structure and ground state.", "The crystal lies 131 meV per atom above another structure of this formula, one from the Materials Project in space group Pnma.", "At its size, the gap in r²SCAN is typically 20 to 40% too narrow, by our tests, and can be under half the real one."]}, "run_times": {"this_property": ["The learned potential PET-OMat, first guess at the structure, which DFT may not use (10 atoms): 8 s on 4 vCPUs (AMD EPYC).", "The learned potential PET-OMat, screening and relaxations of candidate slabs, 3 runs (at most 128 atoms): from 47 s (1 face) to 7.2 min (14 faces) on 16 vCPUs (AMD EPYC), summing to 8.9 min.", "r²SCAN relaxation in a fixed cell, 7 runs (cell with vacuum): from 14 s (20 atoms, 28 k-points, 5 steps) to 2.0 min (80 atoms, 25 k-points, 5 steps) on 16 vCPUs (Intel Xeon), summing to 5.1 min.", "r²SCAN single point, 7 runs: from 17 s (30 atoms, 45 k-points, cell with vacuum) to 3.2 min (80 atoms, 49 k-points, cell with vacuum) on 16 vCPUs (Intel Xeon), summing to 7.9 min.", "r²SCAN single point, 5 runs: from 24 s (20 atoms, 18 k-points, cell with vacuum) to 59 s (20 atoms, 45 k-points, cell with vacuum) on 4 vCPUs (Intel Xeon), summing to 3.2 min.", "r²SCAN single point with band energies, 2 runs (45 k-points, cell with vacuum): 29 s (30 atoms, bands at 31 k-points) and 41 s (40 atoms, bands at 28 k-points) on 16 vCPUs (Intel Xeon).", "r²SCAN single point with band energies, 2 runs (10 atoms, bands at 1 k-point): 11 s (162 k-points) and 16 s (144 k-points) on 4 vCPUs (Intel Xeon).", "HSE06 single point with band energies (10 atoms, 144 k-points, bands at 2 k-points): 25 s on 16 vCPUs (Intel Xeon).", "HSE06 single point, 3 runs (cell with vacuum): from 46 s (20 atoms, 18 k-points) to 2.1 min (50 atoms, 9 k-points) on 16 vCPUs (Intel Xeon), summing to 4.4 min.", "Together these used 7.7 vCPU-hours.", "These runs were for 3 cuts of its faces together."]}}